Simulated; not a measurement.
{"formula": "RuP3O9", "space_group": "C2/c", "property": "orbital make-up of the electronic states", "method": {"name": "r²SCAN, with Löwdin's projections of the states", "program": "our DFT code", "known_error": "In our tests on 61 crystals, our DFT code and VASP agreed within 0.05 eV on a centre and 1 point on a share nine times in ten, but another choice of orbitals often changes a share by 10 to 60% of itself, and typically moves a centre by 0.1 eV, or by 0.3 for an early metal's d and 0.7 for a metal's p."}, "notes": ["Our DFT code projects the states on free atoms' orbitals, made orthogonal by Löwdin's method, and our own script averages over energy, so counts and shares are approximate.", "A shell's centre is the mean energy of the middle 80% of its filled states, over all its element's atoms, and its marks are the means around their 10% and 90% points. Its count includes its share of the bonds, so a formally empty shell has one too.", "Energies are from the valence-band top, and states are counted down to −12 eV. A shell may have gaps between its marks, so its centre is a mean and needn't be a level. Weight in a distant band can pull a mark far out, and the centre too.", "The shares of the highest filled and the lowest empty state are means over any states that are degenerate with them. Those within 0.3 eV can differ, since a flatter band nearby can outweigh that state.", "The rest of the states lies in shells that aren't named, such as most elements' outer s, or in no orbital, as between the atoms. Most metals' empty p shells aren't projected on, so their neighbours' counts and shares take in part of that weight.", "The remaining notes are on the crystal's structure and ground state.", "A real form can lie above another if it is made at high pressure or temperature. DFT can also misrank two forms, as r²SCAN puts rutile above anatase, and hcp Co above bcc.", "r²SCAN can choose the wrong magnetic order, or give one to a crystal that really has none."], "caution": "Some of these results are doubtful; see the notes after them.", "structure": {"cell": {"a": 13.214, "b": 6.513, "c": 9.399, "beta": 126.77}, "sites": [["Ru", "4c", 0.25, 0.25, 0], ["P", "4e", 0, 0.4512, 0.25], ["P", "8f", 0.1141, 0.0947, 0.1809], ["O", "4a", 0, 0, 0], ["O", "8f", 0.0574, 0.3095, 0.1791], ["O", "8f", 0.0999, 0.4304, 0.9105], ["O", "8f", 0.1358, 0.0244, 0.8333], ["O", "8f", 0.2259, 0.1272, 0.1816]], "relaxed_in": "r²SCAN", "starting_structure": "a calculated one from the Materials Project"}, "values": {"filled_shells": {"Ru 4d": {"electrons_per_atom": 6.2, "centre_eV": -2.22, "lower_mark_eV": -7.7, "upper_mark_eV": -0.1}, "P 3p": {"electrons_per_atom": 0.9, "centre_eV": -7.6, "lower_mark_eV": -11.2, "upper_mark_eV": -4.0}, "O 2p": {"electrons_per_atom": 4.7, "centre_eV": -5.44, "lower_mark_eV": -8.7, "upper_mark_eV": -3.2}}, "shares_within_0.3_eV_of_the_valence_band_top_percent": {"Ru 4d": 80, "O 2p": 15, "P 3p": 2, "the rest": 3}, "shares_within_0.3_eV_of_the_conduction_band_bottom_percent": {"Ru 4d": 80, "O 2p": 16, "P 3p": 2, "the rest": 2}, "shares_of_the_highest_filled_state_percent": {"Ru 4d": 77, "O 2p": 20, "P 3p": 1, "the rest": 2}, "shares_of_the_lowest_empty_state_percent": {"Ru 4d": 80, "O 2p": 15, "P 3p": 3, "the rest": 2}}, "ground_state": {"method": "r²SCAN", "program": "our DFT code", "energy_above_hull_meV_per_atom": 16, "magnetic_order": "antiferromagnetic"}, "notes_on_the_results": {"notes": ["What a shell has below the lowest energy that is counted, as in the 2s bands of N, O and F, is left out, so its count can be short. That limit may run through a band here, so the marks and centres of P 3p may depend on it.", "The remaining notes are on the crystal's structure and ground state.", "The crystal lies 16 meV per atom above another structure of this formula, one from the Materials Project in space group P-1.", "Without a U, the gap in r²SCAN of a compound with moments on an open d shell can be several times too narrow.", "The ground state leaves out spin–orbit coupling, which is strong on Ru, and can change or remove the moments, and with them the order and any gap."]}, "run_times": {"this_property": ["Our DFT code, r²SCAN single point with density of states (52 atoms, 60 k-points, 324-point k-mesh for the density of states, spin-polarised): 3.2 min on 16 vCPUs (AMD EPYC)."]}}